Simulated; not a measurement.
{"formula": "CaY2S4", "space_group": "Pnma", "property": "point defect", "of": {"defect": "Ca on Y's site", "site": ["Y", "4c", 0.3917, 0.25, 0.9168]}, "method": {"name": "r²SCAN supercell at one k-point, searched from several starting structures in PBEsol, corrected for its size, and set against HSE06's band edges", "program": "VASP 6.6.1, with our DFT code for the band edges and the permittivity, and pydefect 0.10.1 for the correction", "known_error": "This sort of defect wasn't checked systematically, but donors' levels deeper than 0.1 eV were 0.4 eV from measured ones on average, and anion vacancies' 0.6 eV, and localised holes were up to 0.8 eV too deep; formation energies were 0.5 eV off for Schottky and Frenkel pairs, nearly all in halides, and a like calculation of neutral oxygen vacancies was 0.8 eV off."}, "notes": ["Charges from +1 to −1 were calculated, in a supercell of 84 atoms whose images lie 11.7 Å apart. There, at one mean-value k-point, away from Γ, VASP relaxed eleven defect structures with PBEsol, and then, with r²SCAN, the best at each charge that the defect held. A relaxation stops, often at its first step in the second functional, once it is predicted to gain under 4 meV more in the first or 8 meV in the second, and that gain is counted. One that runs out of steps may have up to 50 meV left. The size correction (after Kumagai and Oba) uses a static permittivity of 14.3 to 15.5 by axis. Of two sites it is on the one that is lowest at a charge of −1, by 0.06 eV in PBEsol. Its other charges were started only there, and on another site its levels may differ.", "The remaining notes are on the crystal's structure and ground state.", "The gap in r²SCAN is typically 20 to 30% too narrow, by our tests."], "caution": "Some of these results are doubtful; see the notes after them.", "structure": {"cell": {"a": 12.997, "b": 3.898, "c": 13.133}, "sites": [["Ca", "4c", 0.1298, 0.25, 0.0819], ["Y", "4c", 0.3541, 0.25, 0.2967], ["Y", "4c", 0.3917, 0.25, 0.9168], ["S", "4c", 0.0288, 0.25, 0.8824], ["S", "4c", 0.2442, 0.25, 0.4744], ["S", "4c", 0.2821, 0.25, 0.737], ["S", "4c", 0.4672, 0.25, 0.1173]], "relaxed_in": "r²SCAN", "starting_structure": "a calculated one from the Materials Project"}, "values": {"host_band_gap_eV": 2.47, "stable_charges": [0, -1], "further_charges_may_be_stable": true, "transition_levels": [{"charges": "0/-1", "above_valence_band_eV": 0.3, "below_conduction_band_eV": 2.16, "kind": "hole localised at the defect"}], "formation_energy_with_fermi_level_at_valence_band_top_eV": {"+1": 1.81, "0": 1.34, "-1": 1.65}, "formation_energy_with_fermi_level_in_mid_gap_eV": 0.41, "growth_for_these_energies": {"favours_the_defect": "most", "chemical_potentials_from_elements_at_0_K_eV": {"Ca": -4.92, "Y": -6.02}, "in_equilibrium_with": ["elemental S", "solid CaS from the Materials Project"]}, "opposite_growth": {"chemical_potentials_from_elements_at_0_K_eV": {"Ca": -2.21, "Y": -1.96}, "in_equilibrium_with": ["solid Y₃S₄ (structure by analogy)"], "adds_to_formation_energy_eV": 1.35}, "unpaired_electrons": {"0": 1, "-1": 0}, "capture_of_a_carrier": {"charge_before": 0, "captures": "electron", "zero_phonon_line_eV": 2.16, "relaxation_energy_eV": 0.68, "mean_phonon_energy_meV": 31, "huang_rhys_factor": 21.8, "classical_barrier_to_nonradiative_capture_eV": 0.8, "emission_peak_if_radiative_eV": 1.48, "emission_width_at_300_K_eV": 0.47}}, "ground_state": {"method": "r²SCAN", "program": "our DFT code", "energy_above_hull_meV_per_atom": 0, "magnetic_order": "none"}, "notes_on_the_results": {"notes": ["Aligned by the mean electrostatic potential, HSE06's valence-band top lies 0.37 eV below r²SCAN's, and its conduction-band bottom 0.15 eV above r²SCAN's, whose gap is 1.94 eV with the supercell's settings. Unless it is said below, a deep level stays put while those edges move, so its depth changes by that edge's shift.", "At the level (0/−1) the hole is localised on a pair of S that were 3.42 Å apart. Its energy is taken from the orbital that it empties, in the distorted cell with that orbital filled, since r²SCAN would spread it out, and moves with the valence-band top from r²SCAN to HSE06. It isn't known whether the defect can turn positive, since no starting structure put a second hole into the first one's distortion.", "At a charge of −1, it has 6 S at 2.78 to 2.92 Å, where Y had 6 S at 2.71 to 2.81 Å. At a charge of 0 the defect has the localised hole. It is shared by two S, which close from 3.42 to 3.05 Å and hold 39% and 28% of its orbital.", "At a charge of +1 it or the atoms near it can rearrange, but the best such structure that was found misses being stable by 0.47 eV where it comes nearest: it has 6 S at 2.67 to 2.89 Å, where Y had 6 S at 2.71 to 2.81 Å, and lies 0.3 Å off the site, and 2 S atoms have moved 1.0 Å off their sites, and two S have formed a bond of 2.12 Å.", "At a charge of 0 the defect can capture an electron from the conduction-band bottom, which frees 2.16 eV. The atoms then move, by 2.5 amu^½ Å in mass-weighted distance, and give 0.68 eV to phonons, so the emission peaks at 1.48 eV. Of that relaxation, 0.17 eV is the correction for the cell's size, mostly for the ions' polarisation beyond it. The motion and its forces are only those within the cell. By the forces that set off that motion, the phonons' mean energy is 31 meV, and so the Huang–Rhys factor is 22. That makes the band 0.34 eV wide at half its height in the cold, and 0.47 eV at 300 K. The two states' parabolas cross 0.80 eV up, which is the classical barrier to capture without light. Any error in HSE06's gap passes into these energies. Stiff modes rule the phonons' mean energy, so the Huang–Rhys factor is a lower bound. In our tests in GaN, this method's emission peaks were 0.15 to 0.9 eV too low.", "With the Fermi level less than 0.82 eV below the conduction-band bottom its energy is below zero, so it would form until it had pushed the Fermi level back.", "Only the nearest neighbours are listed, so longer bonds may be left out. HSE06 often makes so wide a gap too narrow, by a few tenths of an eV or, in the widest, by over 2 eV, so levels may lie further from one edge or both than is given, and one just inside the true gap may be missed. The edges' error also passes into the formation energies of charged states, and of those with a shallow or localised carrier.", "The remaining notes are on the crystal's structure and ground state.", "Learned potentials relaxed some other structures of this formula and put them higher, and DFT didn't calculate them, so one may still be lower."]}, "run_times": {"this_property": ["Our DFT code, r²SCAN single point (28 atoms, 20 k-points): 20 s on 4 vCPUs (AMD EPYC).", "Our DFT code, HSE06 single point (28 atoms, 24 k-points): 3.9 min on 32 vCPUs (AMD EPYC).", "Our DFT code, r²SCAN single point with band energies (28 atoms, 32 k-points, bands at 4 k-points): 10 s on 16 vCPUs (AMD EPYC).", "Our DFT code, r²SCAN DFPT Γ-point phonons, permittivity and Born charges with their ground state (28 atoms, 24 k-points, further k-points of its own for the field's response): 3.6 min on 16 vCPUs (AMD EPYC).", "pydefect, finite-size charge corrections, 18 runs: 2 to 6 s each on 4 vCPUs (AMD EPYC), summing to 55 s.", "Its runs, timed or not, include those on the perfect crystal, and any on an element, but not those behind its hull of competing phases."]}}